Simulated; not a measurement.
{"reaction": "WF6 + H2 → WHF5 + HF", "what": "Exchange of F in tungsten hexafluoride with H2, in the gas", "about": "Each species is calculated as one uncharged molecule in vacuum, in its lowest form found, whatever its form in a real solid, liquid or vapour. Molecules are chosen to fill series, and some have never been made.", "series": ["Exchange of F in MF6 with H2, in the gas", "Exchange of X in WX6 with H2, in the gas", "Exchange of F in WF6 with a co-reactant, in the gas"], "method": {"program": "The DFT code, in Gaussian basis sets, with all electrons and scalar relativity (X2C).", "structures": "Shapes, conformers and spins were searched with the learned potential OrbMol-v2. The lowest few of each spin were then relaxed in PBE0-D3(BJ), which also gave the harmonic vibrations. That used x2c-TZVPPall on C and H, and the energies' basis on other atoms.", "energies": "Single points on those structures, each with a search for lower electronic states, in x2c-TZVPPall (quadruple zeta from K on) with added diffuse functions, and with no counterpoise correction. Open shells are unrestricted, and so is a singlet where that lowers it. Each species has the spin that is lowest in ωB97M-V, which is the main method. ωB97M(2) is a double hybrid.", "CCSD(T)": "On restricted Hartree–Fock orbitals, in x2c-TZVPPall, plus MP2's change on going to x2c-QZVPPall with added diffuse functions. Hf to Hg instead have cc-pwCVTZ-PP and cc-pwCVQZ-PP, with core potentials. The valence is correlated, with any shells just under it, and the rest is frozen. It isn't extrapolated to a complete basis.", "thermal_terms": "An ideal gas at 1 bar, of rigid rotors with PBE0-D3(BJ)'s unscaled harmonic vibrations. The entropy of modes under about 100 cm⁻¹ is damped by Grimme's formula. Only one conformer counts, so entropies and free energies of floppy molecules are rough. All the methods share these terms, and the spin–orbit shift.", "charges_and_bond_orders": "Intrinsic charges and spin populations come from the DFT code's own form of intrinsic atomic orbitals, and bond orders are Wiberg–Mayer indices in similar orbitals.", "spin_orbit_coupling": "Its shift is that of self-consistent two-component PBE0, in a triple-zeta basis with spin–orbit core potentials on heavy atoms. A light degenerate radical has its first-order lowering instead, and a free F, Cl or Br atom has its hydride's shift plus that lowering (an atom's from the DFT code's built-in PBE atom)."}, "check_against_measurements": "This reaction counts as unchecked, as the check had too few cases like it. On 30 measured exchange enthalpies (nearly all the mean, per ligand, of replacing all of a centre's halides, methyls or hydrides with HF or water), ωB97M-V is off by a mean of 5 kJ/mol (11%), and passes the marks that were set beforehand.", "check_of_the_search": "Of 139 random reactions that were searched again, with 2.5 times the effort and other random starts, 0 of 263 species and 2 of 32 saddles came out over 4 kJ/mol lower. The largest fall in a barrier was 41 kJ/mol (13%). The reaction enthalpies moved by a mean of 0.1 kJ/mol (0.04%). That leaves out 1 whose repeat hadn't ended.", "products_less_reactants": {"enthalpy_at_298_K_kJ_per_mol": {"ωB97M-V": 152.3, "PBE0-D3(BJ)": 145.7, "r²SCAN-D4": 171.5, "ωB97M(2)": 157.8, "CCSD(T)": 159.5}, "agreement": "The 5 values agree on its sign. They span 26 kJ/mol, or 17% of ωB97M-V's.", "its_parts_kJ_per_mol": {"ωB97M-V electronic energy": 142.1, "spin–orbit shift": -1.8, "PBE0-D3(BJ) zero-point energy": 15.0, "heating to 298 K": -3.0}, "PBE0-D3(BJ)_entropy_at_298_K_J_per_mol_K": 47, "ωB97M-V_Gibbs_energy_at_1_bar_kJ_per_mol": {"298 K": 138, "500 K": 130, "700 K": 122}, "D3(BJ)_dispersion's_part_of_PBE0's_value_kJ_per_mol": 0.6}, "barrier": {"path": "One step, in the reactant's spin, in which one molecule of the co-reactant binds to the centre, and passes a hydrogen to the leaving ligand's donor atom. No other mechanism was searched, and one may be faster.", "search": "It's the lowest found in 16 tries with the learned potential OrbMol-v2, refined in PBE0-D3(BJ). It was followed downhill to both sides in PBE0-D3(BJ) too.", "check_against_measurements": "This kind of step is unchecked, as the check had no such case. A check on 9 measured activation energies (of β-hydride elimination from alkyls of B, Al and Ga, and of the decay of SiH4, Si2H6 and GeH4) missed its marks, as only 5 gave a saddle in PBE0. With ωB97M-V added for such saddles, 9 of the same cases give one, and ωB97M-V is off by a mean of 10 kJ/mol (6.3%), and most on Si2H6, whose saddle lies under its products. Its changes between like molecules are 83% off, and too few are clear for a verdict.", "from_the_separate_reactants_to_the_saddle_without_tunnelling": {"enthalpy_at_298_K_kJ_per_mol": {"ωB97M-V": 186.6, "PBE0-D3(BJ)": 174.9, "r²SCAN-D4": 177.2, "ωB97M(2)": 188.6, "CCSD(T)": 196.8}, "agreement": "The 5 values agree on its sign. They span 22 kJ/mol, or 12% of ωB97M-V's.", "its_parts_kJ_per_mol": {"ωB97M-V electronic energy": 181.2, "spin–orbit shift": -0.4, "PBE0-D3(BJ) zero-point energy": 14.3, "heating to 298 K": -8.4}, "PBE0-D3(BJ)_entropy_at_298_K_J_per_mol_K": -98, "ωB97M-V_Gibbs_energy_at_1_bar_kJ_per_mol": {"298 K": 216, "500 K": 237, "700 K": 260}, "D3(BJ)_dispersion's_part_of_PBE0's_value_kJ_per_mol": -3.0}, "saddle_in_PBE0-D3(BJ)": {"imaginary_wavenumber_cm⁻¹": 824, "breaking": [{"bond": "H–H", "length_Å": 1.004, "order": 0.38}, {"bond": "W–F", "length_Å": 2.14, "order": 0.38}], "forming": [{"bond": "F–H", "length_Å": 1.15, "order": 0.35}, {"bond": "W–H", "length_Å": 1.871, "order": 0.43}], "moving_hydrogen's_intrinsic_charge_e": 0.32, "centre's_intrinsic_charge_e": 2.33, "atoms_Å": "W 0.000 0.000 0.000; F -0.543 -1.632 -0.702; F 1.545 -0.640 -0.754; F 1.209 1.161 0.751; F -1.145 1.555 0.922; F -0.202 -0.765 1.644; F -0.391 1.011 -1.466; H -1.866 -0.131 -0.019; H -1.826 0.741 0.479"}}, "rates": {"method": "Transition-state theory for this one path, with no tunnelling or recrossing, for a free precursor molecule in 100 Pa of the co-reactant. It's capped where the step or its reverse would outrun the collisions of hard spheres 5 Å across. It's the forward rate alone, in the high-pressure limit, so a small molecule at a reactor's pressure can be far slower, and a surface far faster. The rates aren't checked against measurements, and an error of 10 kJ/mol changes one 8-fold at 300 °C. The methods share their entropies, whose error can be tenfold too, and isn't in the spread.", "200 °C": {"log10_of_the_rate_per_s": {"ωB97M-V": -15.9, "PBE0-D3(BJ)": -14.6, "r²SCAN-D4": -14.8, "ωB97M(2)": -16.1, "CCSD(T)": -17.0}, "spread_across_methods_in_powers_of_ten": 2.4, "in_ωB97M-V": {"set_by": "the saddle", "ΔH_kJ_per_mol": 183, "log10_of_the_prefactor_of_exp(−ΔH/RT)_per_s": 4.4}}, "300 °C": {"log10_of_the_rate_per_s": {"ωB97M-V": -12.3, "PBE0-D3(BJ)": -11.2, "r²SCAN-D4": -11.4, "ωB97M(2)": -12.5, "CCSD(T)": -13.2}, "spread_across_methods_in_powers_of_ten": 2.0, "in_ωB97M-V": {"set_by": "the saddle", "ΔH_kJ_per_mol": 182, "log10_of_the_prefactor_of_exp(−ΔH/RT)_per_s": 4.3}}, "400 °C": {"log10_of_the_rate_per_s": {"ωB97M-V": -9.8, "PBE0-D3(BJ)": -8.9, "r²SCAN-D4": -9.0, "ωB97M(2)": -9.9, "CCSD(T)": -10.6}, "spread_across_methods_in_powers_of_ten": 1.7, "in_ωB97M-V": {"set_by": "the saddle", "ΔH_kJ_per_mol": 181, "log10_of_the_prefactor_of_exp(−ΔH/RT)_per_s": 4.3}}}, "species": [{"species": "WF6", "name": "tungsten hexafluoride", "formula": "F6W", "spin": "singlet", "starts_relaxed": {"by the learned potential": 16, "by DFT, until clearly higher": 3}, "in_PBE0-D3(BJ)": {"bonds_to_the_centre": [{"ligand": "F", "count": 6, "distances_Å": {"W–F": 1.831}, "bond_order": 0.82, "relaxed_force_constant_N_per_m": 517, "ligand's_intrinsic_charge_e": -0.41}], "angles_degrees": {"F–W–F": [90, 180]}, "centre's_charge_e": {"intrinsic": 2.49, "Bader": 3.57}, "dipole_moment_D": 0.0, "highest_filled_level_eV": -12.77, "orbital_gap_eV": 8.29, "zero_point_energy_kJ_per_mol": 38.1, "entropy_at_298_K_J_per_mol_K": 353, "strongest_harmonic_infrared_bands_[cm⁻¹,km/mol]": [[246, 103], [716, 837]], "atoms_Å": "W 0.000 0.000 0.000; F -1.248 -1.282 -0.390; F 1.213 -0.853 -1.074; F 1.245 1.285 0.390; F -1.214 0.851 1.075; F 0.573 -0.989 1.431; F -0.570 0.990 -1.431"}}, {"species": "H2", "name": "hydrogen", "formula": "H2", "smiles": "[H][H]", "spin": "singlet"}, {"species": "WHF5", "name": "pentafluorohydridotungsten", "formula": "HF5W", "spin": "singlet", "starts_relaxed": {"by the learned potential": 16, "by DFT, until clearly higher": 3}, "in_PBE0-D3(BJ)": {"bonds_to_the_centre": [{"ligand": "H", "count": 1, "distances_Å": {"W–H": 1.683}, "bond_order": 0.82, "relaxed_force_constant_N_per_m": 251, "ligand's_intrinsic_charge_e": -0.11}, {"ligand": "F", "count": 5, "distances_Å": {"W–F": 1.837}, "bond_order": 0.82, "relaxed_force_constant_N_per_m": 461, "ligand's_intrinsic_charge_e": -0.42}], "angles_degrees": {"F–W–F": [80, 83, 85, 92, 131, 142], "F–W–H": [74, 81, 129]}, "centre's_charge_e": {"intrinsic": 2.24, "Bader": 3.22}, "dipole_moment_D": 0.64, "highest_filled_level_eV": -10.31, "orbital_gap_eV": 6.16, "zero_point_energy_kJ_per_mol": 54.7, "entropy_at_298_K_J_per_mol_K": 357, "strongest_harmonic_infrared_bands_[cm⁻¹,km/mol]": [[287, 25], [651, 74], [705, 435], [836, 28], [2090, 62]], "atoms_Å": "W 0.000 0.000 0.000; H 0.936 1.289 -0.543; F 0.668 0.583 1.609; F -0.499 -1.535 -0.888; F -0.997 0.867 -1.277; F -1.553 0.020 0.991; F 1.631 -0.838 -0.108"}}, {"species": "HF", "name": "hydrogen fluoride", "formula": "HF", "smiles": "F", "spin": "singlet"}], "run_times": ["search over shapes, conformers and spins, with the learned potential OrbMol-v2, 4 runs (2 to 7 atoms): 10 to 22 s each on 4 vCPUs (AMD EPYC).", "PBE0-D3(BJ) relaxations and vibrations, in the DFT code, 4 runs (2 to 7 atoms): 3 to 402 s each on 4 vCPUs (AMD EPYC).", "single points in four functionals, with PBE0's charges and bond orders, in the DFT code, 5 runs (2 to 9 atoms): 9 to 104 s each on 4 vCPUs (AMD EPYC).", "PBE0 single points without and with spin–orbit coupling, in the DFT code, 5 runs (2 to 9 atoms): 3 to 11 s each on 4 vCPUs (AMD EPYC).", "CCSD(T) in a triple-zeta basis, and MP2 in a quadruple-zeta one, in the DFT code, 3 runs (7 to 9 atoms): 54 to 102 s each on 16 vCPUs (AMD EPYC).", "CCSD(T) in a triple-zeta basis, and MP2 in a quadruple-zeta one, in the DFT code, 2 runs (2 atoms): 3 s each on 4 vCPUs (AMD EPYC).", "search for the saddle point, with the learned potential OrbMol-v2 (9 atoms): 105 s on 4 vCPUs (AMD EPYC).", "PBE0-D3(BJ) saddle search and vibrations, in the DFT code (9 atoms): 564 s on 4 vCPUs (AMD EPYC)."]}